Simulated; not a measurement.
{"formula": "AgZnVO4", "space_group": "I-4", "property": "point defect", "of": {"defect": "Co on Zn's site"}, "method": {"name": "HSE06 supercell at one k-point, with the atoms held where r²SCAN left them after a search in PBEsol, and corrected for its size", "program": "VASP 6.6.1, with our DFT code for the band gap and the permittivities, and pydefect 0.10.1 for the correction", "known_error": "Twelve levels of V to Ni in five semiconductors, none an oxide or halide, lay 0.2 eV too near the valence band on average and up to 0.75."}, "notes": ["Charges from +3 to −1 were calculated, in a supercell of 56 atoms whose images lie 10.2 Å apart. There, at one mean-value k-point, away from Γ, VASP relaxed 25 defect structures with PBEsol, and then, with r²SCAN, the best at each charge that the defect held. A relaxation stops, often at its first step in the second functional, once it is predicted to gain under 4 meV more in the first or 8 meV in the second, and that gain is counted. One that runs out of steps may have up to 50 meV left. The size correction (after Kumagai and Oba) uses a static permittivity of 7.2 to 9.7 by axis.", "VASP then ran HSE06 on five of the defect's structures and on the perfect cell, with the atoms held. Those are the states that were stable in r²SCAN or might become so, with any other spin that lay lowest in PBEsol but that neither of the two could hold, and the hybrid hasn't tested any other charge. The valence-band top is the perfect cell's highest level, moved by r²SCAN's step from its k-point to the true top, and the gap of 3.8 eV is HSE06's by our DFT code.", "Where Co has a partly filled d or f shell, its levels are less sure, since its structures and spins come from semilocal functionals, and a hybrid too can misplace such a shell.", "Only the nearest neighbours are listed, so longer bonds may be left out.", "The remaining notes are on the crystal's structure and ground state.", "r²SCAN puts Cu's and Ag's filled d levels too high, so such a compound's gap is typically 0.8 to 1.5 eV too narrow, and can close."], "caution": "Some of these results are doubtful; see the notes after them.", "structure": {"cell": {"a": 5.113, "c": 8.162}, "sites": [["Ag", "2a", 0, 0, 0], ["Zn", "2b", 0, 0, 0.5], ["V", "2c", 0, 0.5, 0.25], ["O", "8g", 0.1582, 0.2746, 0.3704]], "relaxed_in": "r²SCAN", "starting_structure": "a calculated one from the Alexandria database"}, "values": {"host_band_gap_eV": 3.77, "stable_charges": [1, 0, -1], "transition_levels": [{"charges": "+1/0", "above_valence_band_eV": 0.74, "below_conduction_band_eV": 3.03}, {"charges": "0/-1", "above_valence_band_eV": 3.74, "below_conduction_band_eV": 0.03}]}, "ground_state": {"method": "r²SCAN", "program": "our DFT code", "energy_above_hull_meV_per_atom": 19, "magnetic_order": "none"}, "notes_on_the_results": {"notes": ["As the Fermi level rises through the gap, the defect's charge goes from +1 to 0, then −1. (+1/0) lies 0.74 eV above the valence-band top and 3.03 eV below the conduction-band bottom. (0/−1) lies 3.74 eV above the valence-band top and 0.03 eV below the conduction-band bottom.", "Counting from the valence-band top, the study from r²SCAN's energies, in the same gap, has (+2/+1) at 0.26 eV; (+1/0) at 1.26 eV.", "At a charge of +1, with four unpaired electrons and 79% of the atoms' spin on one Co, it has 4 O at 1.85 Å, where Zn had 4 O at 1.94 Å. At a charge of 0, with three unpaired electrons and 92% of the atoms' spin on one Co, it has 4 O at 1.91 Å, where Zn had 4 O at 1.94 Å. At a charge of −1, with two unpaired electrons and 69% of the atoms' spin on one Co, it has 4 O at 1.91 Å, where Zn had 4 O at 1.94 Å.", "In HSE06 some of the charge is in a band at a charge of +3, so that state is left out.", "At a charge of −1, HSE06 leaves a force of 2.2 eV/Å, net of any in the perfect cell, on an atom, so that state might gain up to some tenths of an eV by relaxing.", "The level (0/−1) lies so near the conduction-band bottom that the charge −1 may not be stable. In the study in r²SCAN, the last electron at a charge of −1 is bound hardly more deeply, if at all, than one that traps itself in the perfect crystal, which gains 0.17 eV with its self-interaction avoided. So it may belong or pass to the host, and that charge may not be stable. In such a compound of V, HSE06's gap may be too wide as well as too narrow, and the levels' depths err with it."]}, "run_times": {"this_property": ["Our DFT code, r²SCAN single point (7 atoms, 5×5×5 k-mesh): 8 s on 4 vCPUs (Intel Xeon).", "Our DFT code, HSE06 single point with band energies (7 atoms, 5×5×5 k-mesh, bands at 3 k-points): 27 s on 16 vCPUs (AMD EPYC).", "Our DFT code, r²SCAN single point with band energies (7 atoms, 6×6×6 k-mesh, bands at 4 k-points): 11 s on 4 vCPUs (Intel Xeon).", "Our DFT code, r²SCAN DFPT Γ-point phonons, permittivity and Born charges with their ground state (7 atoms, 128 k-points, further k-points of its own for the field's response): 17 s on 16 vCPUs (AMD EPYC).", "pydefect, finite-size charge corrections, 30 runs: 1 to 4 s each on 4 vCPUs, summing to 71 s.", "Its runs, timed or not, include those on the perfect crystal, and the semilocal search for the defect's structures."]}}